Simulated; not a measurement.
{"formula": "La8Ir5Pd", "space_group": "I-4", "property": "electric field gradients and quadrupole couplings", "method": {"name": "r²SCAN", "program": "our DFT code", "known_error": "These runs use's own PAW data, which differ from the ground state's."}, "notes": ["The gradients are for atoms at rest. Vzz is the tensor's principal value of largest size. A coupling is the size of eQVzz/h, for the isotope's tabulated quadrupole moment Q (Stone, IAEA, INDC(NDS)-0833, 2021). A site's number counts its element's sites in the structure's order.", "Spin–orbit coupling is left out, which can move the gradients at and beside Ir. In our tests it moved some heavy elements' by next to nothing, and Bi's in Bi₂Se₃ by over half."], "caution": "Some of these results are doubtful; see the notes after them.", "values": {"sites": {"La1": {"Vzz_1e21_V_per_m2": -3.96, "asymmetry": 0.62, "isotope": "139La", "quadrupole_coupling_size_MHz": 19.7, "highest_NQR_line_MHz": 4.05}, "La2": {"Vzz_1e21_V_per_m2": -5.37, "asymmetry": 0.21, "isotope": "139La", "quadrupole_coupling_size_MHz": 26.8, "highest_NQR_line_MHz": 5.71}, "Ir1": {"Vzz_1e21_V_per_m2": -26.6, "asymmetry": 0.0, "Vzz_axis": "along c", "isotope": "191Ir", "quadrupole_coupling_size_MHz": 525, "highest_NQR_line_MHz": 263}, "Ir2": {"Vzz_1e21_V_per_m2": -27.8, "asymmetry": 0.18, "Vzz_axis": "at right angles to c", "isotope": "191Ir", "quadrupole_coupling_size_MHz": 549, "highest_NQR_line_MHz": 276}, "Pd": {"Vzz_1e21_V_per_m2": -9.68, "asymmetry": 0.0, "isotope": "105Pd", "quadrupole_coupling_size_MHz": 155, "highest_NQR_line_MHz": 46.4}}}, "structure": {"cell": {"a": 9.062, "c": 8.955}, "sites": [["La", "8g", 0.0568, 0.3033, 0.9281], ["La", "8g", 0.0588, 0.1871, 0.3213], ["Ir", "2a", 0, 0, 0], ["Ir", "8g", 0.1296, 0.2478, 0.623], ["Pd", "2c", 0, 0.5, 0.25]], "relaxed_in": "r²SCAN", "starting_structure": "a calculated one from the Alexandria database"}, "ground_state": {"method": "r²SCAN", "program": "our DFT code", "energy_above_hull_meV_per_atom": 0, "magnetic_order": "none"}, "notes_on_the_results": {"notes": ["By Löwdin's projections in our DFT code, Ir1's d orbitals hold 8.17 electrons, and dxy + dx²−y² − (dxz + dyz)/2 − dz² is −0.05, with z along the axis of Vzz; Ir2's d orbitals hold 8.17 electrons, and dxy + dx²−y² − (dxz + dyz)/2 − dz² is −0.06, with z along the axis of Vzz. These counts move charge from anions to cations, so they compare only between sites with like neighbours, and to about 0.03 electron. A positive imbalance makes Vzz more positive, but uneven p orbitals, which aren't counted, often outweigh it.", "The gradient at Pd is what is left of large parts that cancel. In our repeats of gradients over 0.3 × 10²¹ V/m² that passed our other checks, our DFT code's and VASP's sizes differed by over a quarter at 3 of 36 sites of Pd.", "The gradient at Ir1 and Ir2 is less sure than the known error says.", "At La1, La2 and Pd, a coarser mesh of k-points may change the gradient by up to a quarter, or by 0.04 × 10²¹ V/m² where it is small."]}, "run_times": {"this_property": ["Our DFT code, r²SCAN single point with electric field gradients (14 atoms, 500 k-points): 3.0 min on 4 vCPUs (Intel Xeon).", "Our DFT code, r²SCAN single point with electric field gradients on a coarser k-mesh as a check (14 atoms, 256 k-points): 2.7 min on 4 vCPUs (Intel Xeon).", "Our DFT code, r²SCAN single point (14 atoms, 256 k-points): 33 s on 16 vCPUs (AMD EPYC).", "Together these used 31 vCPU-minutes."]}}